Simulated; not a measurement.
{"material": "amorphous Zn₀.₈Ga₀.₂O₁.₁ on GaN", "family": "amorphous insulators on GaN and silicon carbide", "design": {"channel": "GaN", "host": "Zn", "guest": "Ga", "share": 0.2, "nitrogen": 0}, "what": "one periodic stack of amorphous Zn₀.₈Ga₀.₂O₁.₁ and GaN(0001), with two interfaces", "formula": "Ga134Zn56H18N120O86", "method": "Quenched from the melt with the learned potential PET-MAD, and partly relaxed in r²SCAN with the channel's inner planes held. The barriers use this stack's line-up, HSE06 edges for the channel, and dielectric-dependent PBE0 edges for the vibrating glass. The channel is two mirrored halves, whose backs are capped with hydrogen and face each other across a gap.", "check_against_measurements": {"summary": "Barriers for holes were compared with 18 photoemission values from three groups, mostly of simple oxides on GaN. A change of insulator within one group's values was 0.63 eV off, against 1.03 eV for predicting no change, but among the metal oxides alone it was hardly better than predicting no change. Barriers for electrons failed the same check (1.6 eV off, no better than no change), and oxynitrides, the interface's own dipole and the other properties are unchecked.", "properties": {"barrier for holes": {"bar": "missed, with an error in a change of 0.63 eV, where 0.5 was allowed and predicting no change gives 1.03", "least_change_taken_as_resolved": "0.65 eV"}}, "failed": {"barrier for electrons": "an error in a change of 1.63 eV, against a bar of 0.50 and 1.60 for predicting no change"}}, "known_limit": "Against 12 measured cases on GaN and SiC, ten of this method's conduction edges were within about 0.8 eV, as often high as low. MgO's was about 3 eV too low, and that of an oxide of Al and Ti 1.5 eV too high. So a change in the barrier for electrons between insulators was no better than predicting none.", "caveats": ["By our own rule, a cell is partly crystallised if its cations' strongest Bragg peak is over half a perfect crystal's. Glassy ones have 0.15 to 0.4 of it, and some lie between.", "The hybrid's gaps of these glasses can miss those of real films by about 2 eV either way. Silica's is 9.9 eV against a measured 8.9 (Afanas'ev and Stesmans, 2000), and MgO's barriers on GaN are 2.3 eV for holes and 0.1 for electrons, against a measured 1.2 and 2.8 (Supardan and colleagues, 2019)."], "against_photoemission": "This very pair wasn't compared. In the check's ZnO on GaN, the barrier for holes is 0.71 eV below one group's measured value. This design may miss by another amount.", "quench_ps": 13.8, "partly_crystallised": false, "strongest_bragg_peak_of_the_cations": 0.182, "barriers_ev": {"electrons": -0.525, "holes": 0.798}, "r2scan_gap_at_one_k_point_ev": 1.296, "largest_force_left_ev_angstrom": 0.079, "structure_from_learned_potential": {"lattice_angstrom": [[9.567, 5.524, 0.0], [-9.567, 5.524, 0.0], [0.0, 0.0, 50.017]], "sites_fractional": [["Ga", 0.9977, 0.4949, 0.5626], ["Ga", 0.1642, 0.8337, 0.5629], ["Ga", 0.001, 0.9996, 0.5624], ["Ga", 0.1636, 0.3349, 0.5607], ["Ga", 0.337, 0.6676, 0.5637], ["Ga", 0.3324, 0.1664, 0.5609], ["Ga", 0.5005, 0.4998, 0.5602], ["Ga", 0.6689, 0.8297, 0.5608], ["Ga", 0.4989, 0.0017, 0.5612], ["Ga", 0.6624, 0.3302, 0.5611], ["Ga", 0.834, 0.6628, 0.5624], ["Ga", 0.8314, 0.1624, 0.5621], ["N", 0.167, 0.666, 0.5507], ["N", 0.3305, 0.9983, 0.5487], ["N", 0.1657, 0.1667, 0.5486], ["N", 0.3341, 0.503, 0.5482], ["N", 0.5015, 0.8337, 0.5493], ["N", 0.4975, 0.3313, 0.5479], ["N", 0.6692, 0.6646, 0.5481], ["N", 0.8346, 0.9979, 0.5487], ["N", 0.6656, 0.1654, 0.5481], ["N", 0.8324, 0.4967, 0.5489], ["N", 0.9989, 0.8311, 0.5488], ["N", 0.9954, 0.3302, 0.5482], ["Ga", 0.1669, 0.6666, 0.5104], ["Ga", 0.3327, 0.9995, 0.5094], ["Ga", 0.1663, 0.1665, 0.5095], ["Ga", 0.3334, 0.5009, 0.5094], ["Ga", 0.4999, 0.8331, 0.5098], ["Ga", 0.4997, 0.3329, 0.509], ["Ga", 0.6676, 0.6665, 0.5092], ["Ga", 0.834, 0.0001, 0.5096], ["Ga", 0.6668, 0.1666, 0.5093], ["Ga", 0.8334, 0.4997, 0.5097], ["Ga", 0.9999, 0.833, 0.5098], ["Ga", 0.999, 0.3329, 0.5094], ["N", 0.0, 0.5, 0.4962], ["N", 0.1667, 0.8333, 0.4962], ["N", 0.0, 0.0, 0.4962], ["N", 0.1667, 0.3333, 0.4962], ["N", 0.3333, 0.6667, 0.4962], ["N", 0.3333, 0.1667, 0.4962], ["N", 0.5, 0.5, 0.4962], ["N", 0.6667, 0.8333, 0.4962], ["N", 0.5, 0.0, 0.4962], ["N", 0.6667, 0.3333, 0.4962], ["N", 0.8333, 0.6667, 0.4962], ["N", 0.8333, 0.1667, 0.4962], ["Ga", 0.0, 0.5, 0.4571], ["Ga", 0.1667, 0.8333, 0.4571], ["Ga", 0.0, 0.0, 0.4571], ["Ga", 0.1667, 0.3333, 0.4571], ["Ga", 0.3333, 0.6667, 0.4571], ["Ga", 0.3333, 0.1667, 0.4571], ["Ga", 0.5, 0.5, 0.4571], ["Ga", 0.6667, 0.8333, 0.4571], ["Ga", 0.5, 0.0, 0.4571], ["Ga", 0.6667, 0.3333, 0.4571], ["Ga", 0.8333, 0.6667, 0.4571], ["Ga", 0.8333, 0.1667, 0.4571], ["N", 0.1667, 0.6667, 0.4443], ["N", 0.3333, 1.0, 0.4443], ["N", 0.1667, 0.1667, 0.4443], ["N", 0.3333, 0.5, 0.4443], ["N", 0.5, 0.8333, 0.4443], ["N", 0.5, 0.3333, 0.4443], ["N", 0.6667, 0.6667, 0.4443], ["N", 0.8333, 1.0, 0.4443], ["N", 0.6667, 0.1667, 0.4443], ["N", 0.8333, 0.5, 0.4443], ["N", 0.0, 0.8333, 0.4443], ["N", 1.0, 0.3333, 0.4443], ["Ga", 0.1667, 0.6667, 0.4052], ["Ga", 0.3333, 1.0, 0.4052], ["Ga", 0.1667, 0.1667, 0.4052], ["Ga", 0.3333, 0.5, 0.4052], ["Ga", 0.5, 0.8333, 0.4052], ["Ga", 0.5, 0.3333, 0.4052], ["Ga", 0.6667, 0.6667, 0.4052], ["Ga", 0.8333, 1.0, 0.4052], ["Ga", 0.6667, 0.1667, 0.4052], ["Ga", 0.8333, 0.5, 0.4052], ["Ga", 0.0, 0.8333, 0.4052], ["Ga", 1.0, 0.3333, 0.4052], ["N", 0.0, 0.5, 0.3924], ["N", 0.1667, 0.8333, 0.3924], ["N", 0.0, 0.0, 0.3924], ["N", 0.1667, 0.3333, 0.3924], ["N", 0.3333, 0.6667, 0.3924], ["N", 0.3333, 0.1667, 0.3924], ["N", 0.5, 0.5, 0.3924], ["N", 0.6667, 0.8333, 0.3924], ["N", 0.5, 0.0, 0.3924], ["N", 0.6667, 0.3333, 0.3924], ["N", 0.8333, 0.6667, 0.3924], ["N", 0.8333, 0.1667, 0.3924], ["Ga", 0.0, 0.5, 0.3533], ["Ga", 0.1667, 0.8333, 0.3533], ["Ga", 0.0, 0.0, 0.3533], ["Ga", 0.1667, 0.3333, 0.3533], ["Ga", 0.3333, 0.6667, 0.3533], ["Ga", 0.3333, 0.1667, 0.3533], ["Ga", 0.5, 0.5, 0.3533], ["Ga", 0.6667, 0.8333, 0.3533], ["Ga", 0.5, 0.0, 0.3533], ["Ga", 0.6667, 0.3333, 0.3533], ["Ga", 0.8333, 0.6667, 0.3533], ["Ga", 0.8333, 0.1667, 0.3533], ["N", 0.1667, 0.6667, 0.3405], ["N", 0.3333, 1.0, 0.3405], ["N", 0.1667, 0.1667, 0.3405], ["N", 0.3333, 0.5, 0.3405], ["N", 0.5, 0.8333, 0.3405], ["N", 0.5, 0.3333, 0.3405], ["N", 0.6667, 0.6667, 0.3405], ["N", 0.8333, 1.0, 0.3405], ["N", 0.6667, 0.1667, 0.3405], ["N", 0.8333, 0.5, 0.3405], ["N", 0.0, 0.8333, 0.3405], ["N", 1.0, 0.3333, 0.3405], ["H", 0.3333, 1.0, 0.3201], ["H", 0.1667, 0.1667, 0.3201], ["H", 0.3333, 0.5, 0.3201], ["H", 0.5, 0.8333, 0.3201], ["H", 0.6667, 0.6667, 0.3201], ["H", 0.6667, 0.1667, 0.3201], ["H", 0.8333, 0.5, 0.3201], ["H", 0.0, 0.8333, 0.3201], ["H", 1.0, 0.3333, 0.3201], ["Ga", 0.0005, 0.4979, 0.0011], ["Ga", 0.1639, 0.8318, 0.0021], ["Ga", 0.9985, 0.9953, 0.9991], ["Ga", 0.1644, 0.3303, 0.9979], ["Ga", 0.3323, 0.6686, 0.9975], ["Ga", 0.3312, 0.1634, 0.0], ["Ga", 0.4975, 0.4954, 0.9983], ["Ga", 0.6672, 0.8338, 0.9982], ["Ga", 0.4983, 0.0004, 0.0012], ["Ga", 0.6662, 0.3295, 0.0006], ["Ga", 0.8304, 0.6626, 0.9987], ["Ga", 0.833, 0.163, 0.0015], ["N", 0.1681, 0.6667, 0.013], ["N", 0.3308, 0.9982, 0.0136], ["N", 0.1639, 0.1639, 0.012], ["N", 0.3321, 0.5005, 0.0105], ["N", 0.4996, 0.8317, 0.0117], ["N", 0.4981, 0.3304, 0.0127], ["N", 0.6636, 0.6646, 0.0112], ["N", 0.8328, 0.9959, 0.0129], ["N", 0.6667, 0.1644, 0.0134], ["N", 0.8331, 0.4987, 0.0127], ["N", 0.9954, 0.8284, 0.0127], ["N", 0.0001, 0.3305, 0.013], ["Ga", 0.1677, 0.6667, 0.052], ["Ga", 0.3332, 0.0003, 0.0524], ["Ga", 0.1661, 0.1664, 0.0513], ["Ga", 0.3332, 0.5003, 0.0507], ["Ga", 0.5, 0.8325, 0.0512], ["Ga", 0.4997, 0.3332, 0.0517], ["Ga", 0.6662, 0.6665, 0.0509], ["Ga", 0.8332, 0.9989, 0.0518], ["Ga", 0.6669, 0.1667, 0.0523], ["Ga", 0.8335, 0.5003, 0.0518], ["Ga", 0.9988, 0.8326, 0.0518], ["Ga", 0.0007, 0.333, 0.0519], ["N", 0.0, 0.5, 0.0647], ["N", 0.1667, 0.8333, 0.0647], ["N", 0.0, 0.0, 0.0647], ["N", 0.1667, 0.3333, 0.0647], ["N", 0.3333, 0.6667, 0.0647], ["N", 0.3333, 0.1667, 0.0647], ["N", 0.5, 0.5, 0.0647], ["N", 0.6667, 0.8333, 0.0647], ["N", 0.5, 0.0, 0.0647], ["N", 0.6667, 0.3333, 0.0647], ["N", 0.8333, 0.6667, 0.0647], ["N", 0.8333, 0.1667, 0.0647], ["Ga", 0.0, 0.5, 0.1039], ["Ga", 0.1667, 0.8333, 0.1039], ["Ga", 0.0, 0.0, 0.1039], ["Ga", 0.1667, 0.3333, 0.1039], ["Ga", 0.3333, 0.6667, 0.1039], ["Ga", 0.3333, 0.1667, 0.1039], ["Ga", 0.5, 0.5, 0.1039], ["Ga", 0.6667, 0.8333, 0.1039], ["Ga", 0.5, 0.0, 0.1039], ["Ga", 0.6667, 0.3333, 0.1039], ["Ga", 0.8333, 0.6667, 0.1039], ["Ga", 0.8333, 0.1667, 0.1039], ["N", 0.1667, 0.6667, 0.1167], ["N", 0.3333, 1.0, 0.1167], ["N", 0.1667, 0.1667, 0.1167], ["N", 0.3333, 0.5, 0.1167], ["N", 0.5, 0.8333, 0.1167], ["N", 0.5, 0.3333, 0.1167], ["N", 0.6667, 0.6667, 0.1167], ["N", 0.8333, 1.0, 0.1167], ["N", 0.6667, 0.1667, 0.1167], ["N", 0.8333, 0.5, 0.1167], ["N", 0.0, 0.8333, 0.1167], ["N", 1.0, 0.3333, 0.1167], ["Ga", 0.1667, 0.6667, 0.1558], ["Ga", 0.3333, 1.0, 0.1558], ["Ga", 0.1667, 0.1667, 0.1558], ["Ga", 0.3333, 0.5, 0.1558], ["Ga", 0.5, 0.8333, 0.1558], ["Ga", 0.5, 0.3333, 0.1558], ["Ga", 0.6667, 0.6667, 0.1558], ["Ga", 0.8333, 1.0, 0.1558], ["Ga", 0.6667, 0.1667, 0.1558], ["Ga", 0.8333, 0.5, 0.1558], ["Ga", 0.0, 0.8333, 0.1558], ["Ga", 1.0, 0.3333, 0.1558], ["N", 0.0, 0.5, 0.1686], ["N", 0.1667, 0.8333, 0.1686], ["N", 0.0, 0.0, 0.1686], ["N", 0.1667, 0.3333, 0.1686], ["N", 0.3333, 0.6667, 0.1686], ["N", 0.3333, 0.1667, 0.1686], ["N", 0.5, 0.5, 0.1686], ["N", 0.6667, 0.8333, 0.1686], ["N", 0.5, 0.0, 0.1686], ["N", 0.6667, 0.3333, 0.1686], ["N", 0.8333, 0.6667, 0.1686], ["N", 0.8333, 0.1667, 0.1686], ["Ga", 0.0, 0.5, 0.2077], ["Ga", 0.1667, 0.8333, 0.2077], ["Ga", 0.0, 0.0, 0.2077], ["Ga", 0.1667, 0.3333, 0.2077], ["Ga", 0.3333, 0.6667, 0.2077], ["Ga", 0.3333, 0.1667, 0.2077], ["Ga", 0.5, 0.5, 0.2077], ["Ga", 0.6667, 0.8333, 0.2077], ["Ga", 0.5, 0.0, 0.2077], ["Ga", 0.6667, 0.3333, 0.2077], ["Ga", 0.8333, 0.6667, 0.2077], ["Ga", 0.8333, 0.1667, 0.2077], ["N", 0.1667, 0.6667, 0.2205], ["N", 0.3333, 1.0, 0.2205], ["N", 0.1667, 0.1667, 0.2205], ["N", 0.3333, 0.5, 0.2205], ["N", 0.5, 0.8333, 0.2205], ["N", 0.5, 0.3333, 0.2205], ["N", 0.6667, 0.6667, 0.2205], ["N", 0.8333, 1.0, 0.2205], ["N", 0.6667, 0.1667, 0.2205], ["N", 0.8333, 0.5, 0.2205], ["N", 0.0, 0.8333, 0.2205], ["N", 1.0, 0.3333, 0.2205], ["H", 0.3333, 1.0, 0.2409], ["H", 0.1667, 0.1667, 0.2409], ["H", 0.3333, 0.5, 0.2409], ["H", 0.5, 0.8333, 0.2409], ["H", 0.6667, 0.6667, 0.2409], ["H", 0.6667, 0.1667, 0.2409], ["H", 0.8333, 0.5, 0.2409], ["H", 0.0, 0.8333, 0.2409], ["H", 1.0, 0.3333, 0.2409], ["Zn", 0.9061, 0.2958, 0.8353], ["O", 0.0338, 0.654, 0.921], ["O", 0.1686, 0.3526, 0.5967], ["Zn", 0.6447, 0.9734, 0.6102], ["O", 0.9321, 0.72, 0.8522], ["O", 0.4909, 0.9164, 0.8545], ["O", 0.7643, 0.1858, 0.861], ["Zn", 0.0061, 0.4352, 0.7259], ["Zn", 0.3236, 0.2791, 0.657], ["Zn", 0.8927, 0.104, 0.7075], ["O", 0.9907, 0.0081, 0.7002], ["Zn", 0.4186, 0.261, 0.7156], ["O", 0.0622, 0.4473, 0.8518], ["Zn", 0.6735, 0.3539, 0.6668], ["O", 0.5021, 0.4976, 0.5971], ["Zn", 0.4722, 0.9843, 0.8915], ["O", 0.3086, 0.2488, 0.9082], ["Zn", 0.4493, 0.7225, 0.7894], ["Zn", 0.189, 0.5719, 0.7773], ["O", 0.3724, 0.839, 0.6911], ["Zn", 0.0059, 0.33, 0.9461], ["Ga", 0.3254, 0.9965, 0.9486], ["O", 0.1252, 0.1735, 0.7775], ["Zn", 0.8156, 0.3151, 0.6126], ["Zn", 0.1756, 0.6937, 0.6775], ["Zn", 0.3408, 0.7164, 0.7236], ["O", 0.0417, 0.9026, 0.9053], ["Zn", 0.586, 0.1203, 0.8457], ["O", 0.4296, 0.6014, 0.8478], ["O", 0.1691, 0.0948, 0.6485], ["O", 0.835, 0.6542, 0.5997], ["O", 0.3155, 0.9054, 0.9174], ["O", 0.6233, 0.0254, 0.9173], ["Zn", 0.3571, 0.1317, 0.8079], ["O", 0.8573, 0.0354, 0.7528], ["Zn", 0.9596, 0.2071, 0.7732], ["Zn", 0.3256, 0.3474, 0.6098], ["O", 0.8705, 0.4508, 0.8172], ["Zn", 0.3965, 0.0285, 0.6797], ["O", 0.333, 0.7061, 0.9599], ["Zn", 0.8755, 0.4467, 0.7781], ["Ga", 0.3033, 0.328, 0.7747], ["Zn", 0.5052, 0.325, 0.8892], ["O", 0.4981, 0.4674, 0.9613], ["O", 0.8684, 0.3111, 0.9199], ["O", 0.3302, 0.1664, 0.5992], ["O", 0.7024, 0.5499, 0.698], ["Zn", 0.1783, 0.505, 0.6194], ["Zn", 0.5665, 0.7952, 0.8468], ["O", 0.0355, 0.5039, 0.965], ["Zn", 0.5074, 0.6571, 0.6183], ["Zn", 0.0044, 0.5875, 0.8459], ["Zn", 0.3175, 0.8323, 0.6202], ["O", 0.5654, 0.2006, 0.8121], ["Zn", 0.7201, 0.517, 0.7364], ["O", 0.4855, 0.6649, 0.6944], ["O", 0.9284, 0.1574, 0.8137], ["O", 0.9086, 0.839, 0.6513], ["Zn", 0.6891, 0.187, 0.9433], ["O", 0.4466, 0.1345, 0.8729], ["Zn", 0.0363, 0.8631, 0.8245], ["Zn", 0.8661, 0.675, 0.673], ["Zn", 0.8152, 0.9603, 0.8206], ["O", 0.8177, 0.6455, 0.9612], ["Zn", 0.8091, 0.147, 0.895], ["Zn", 0.5128, 0.8699, 0.9445], ["Zn", 0.2911, 0.9563, 0.7487], ["O", 0.5751, 0.2223, 0.6977], ["Zn", 0.7298, 0.6381, 0.8502], ["Ga", 0.1731, 0.0115, 0.6157], ["Ga", 0.5058, 0.1656, 0.6214], ["O", 0.6713, 0.8616, 0.9608], ["O", 0.49, 0.0166, 0.9643], ["Zn", 0.9859, 0.9727, 0.7626], ["O", 0.3794, 0.116, 0.7705], ["O", 0.164, 0.8481, 0.6009], ["O", 0.6356, 0.8147, 0.8039], ["O", 0.3532, 0.6809, 0.6017], ["O", 0.1626, 0.3205, 0.9609], ["O", 0.0217, 0.4028, 0.767], ["O", 0.7601, 0.8392, 0.8547], ["Zn", 0.1434, 0.7995, 0.8936], ["O", 0.3355, 0.5112, 0.7776], ["Zn", 0.3111, 0.8352, 0.8347], ["O", 0.0084, 0.9869, 0.5993], ["O", 0.4888, 0.7563, 0.7502], ["O", 0.2824, 0.4398, 0.6452], ["O", 0.6474, 0.3215, 0.5982], ["O", 0.3136, 0.0556, 0.7126], ["O", 0.9067, 0.8646, 0.7984], ["Zn", 0.9325, 0.8919, 0.8736], ["O", 0.861, 0.2567, 0.7166], ["O", 0.4934, 0.0056, 0.5986], ["O", 0.5032, 0.3107, 0.6432], ["Ga", 0.99, 0.0204, 0.6627], ["O", 0.3149, 0.1429, 0.9629], ["O", 0.606, 0.9097, 0.6485], ["O", 0.8228, 0.5208, 0.6484], ["O", 0.0528, 0.7495, 0.6967], ["O", 0.1605, 0.834, 0.9639], ["O", 0.2826, 0.6908, 0.8087], ["O", 0.2198, 0.745, 0.7496], ["O", 0.3931, 0.3844, 0.6901], ["Zn", 0.7583, 0.1038, 0.654], ["O", 0.8089, 0.1462, 0.5986], ["Ga", 0.5701, 0.1947, 0.7729], ["Zn", 0.3216, 0.3126, 0.9446], ["O", 0.8374, 0.157, 0.9642], ["Zn", 0.658, 0.4955, 0.6206], ["Zn", 0.4916, 0.5772, 0.7464], ["Zn", 0.1146, 0.111, 0.9083], ["Ga", 0.6697, 0.155, 0.7169], ["Zn", 0.6603, 0.9291, 0.7462], ["O", 0.6828, 0.2125, 0.6427], ["Zn", 0.8669, 0.4779, 0.9132], ["Zn", 0.2763, 0.4862, 0.6815], ["O", 0.6743, 0.3311, 0.9638], ["Zn", 0.9812, 0.6284, 0.6214], ["O", 0.0885, 0.0544, 0.8519], ["O", 0.9161, 0.5464, 0.7414], ["O", 0.9287, 0.1449, 0.6664], ["Zn", 0.2654, 0.0729, 0.8603], ["O", 0.239, 0.9591, 0.8257], ["Zn", 0.1181, 0.9536, 0.7065], ["Zn", 0.9757, 0.8051, 0.9415], ["O", 0.9693, 0.9615, 0.9625], ["O", 0.9885, 0.4787, 0.6001], ["Zn", 0.6772, 0.4026, 0.822], ["Ga", 0.5401, 0.8438, 0.6815], ["O", 0.5904, 0.437, 0.8569], ["O", 0.6059, 0.0828, 0.7512], ["O", 0.4217, 0.3743, 0.7458], ["O", 0.0797, 0.887, 0.7469], ["Ga", 0.0531, 0.719, 0.7337], ["O", 0.178, 0.5466, 0.7051], ["O", 0.6076, 0.6163, 0.6457], ["Ga", 0.8426, 0.0053, 0.9471], ["O", 0.6855, 0.3767, 0.7657], ["Ga", 0.5579, 0.5557, 0.6798], ["O", 0.6733, 0.8209, 0.5985], ["Ga", 0.7235, 0.7147, 0.7896], ["Zn", 0.4612, 0.464, 0.8318], ["Zn", 0.8376, 0.821, 0.6152], ["O", 0.9222, 0.0769, 0.9139], ["Ga", 0.1562, 0.6705, 0.9484], ["O", 0.1849, 0.7263, 0.8632], ["Ga", 0.6614, 0.4796, 0.9482], ["O", 0.6756, 0.4459, 0.9129], ["Zn", 0.113, 0.1723, 0.8193], ["O", 0.6932, 0.6613, 0.7551], ["O", 0.3264, 0.2933, 0.813], ["Zn", 0.2472, 0.5643, 0.8443], ["O", 0.666, 0.9859, 0.7054], ["O", 0.1593, 0.6592, 0.6405], ["O", 0.3668, 0.0078, 0.6423], ["O", 0.6559, 0.5675, 0.8129]]}, "structure_after_r2scan": {"lattice_angstrom": [[9.567, 5.524, 0.0], [-9.567, 5.524, 0.0], [0.0, 0.0, 50.017]], "sites_fractional": [["Ga", 0.9989, 0.4984, 0.5625], ["Ga", 0.1641, 0.8359, 0.5626], ["Ga", 0.0033, 0.0024, 0.5627], ["Ga", 0.164, 0.3373, 0.5609], ["Ga", 0.3375, 0.6704, 0.5633], ["Ga", 0.3335, 0.1681, 0.5601], ["Ga", 0.5014, 0.5027, 0.5602], ["Ga", 0.6697, 0.8321, 0.5609], ["Ga", 0.4992, 0.0041, 0.5611], ["Ga", 0.6633, 0.3333, 0.5605], ["Ga", 0.8346, 0.6659, 0.5624], ["Ga", 0.8318, 0.1647, 0.5619], ["N", 0.1676, 0.6684, 0.5504], ["N", 0.3311, 0.9998, 0.5483], ["N", 0.1668, 0.1696, 0.5486], ["N", 0.3346, 0.505, 0.5483], ["N", 0.5026, 0.8366, 0.5492], ["N", 0.4983, 0.3343, 0.5476], ["N", 0.6698, 0.6669, 0.5481], ["N", 0.8362, 0.0004, 0.5489], ["N", 0.6661, 0.1677, 0.548], ["N", 0.8337, 0.4999, 0.5488], ["N", 0.9992, 0.8335, 0.5487], ["N", 0.9962, 0.3329, 0.5484], ["Ga", 0.167, 0.6669, 0.5103], ["Ga", 0.3328, 0.9996, 0.5093], ["Ga", 0.1662, 0.1669, 0.5095], ["Ga", 0.3335, 0.5011, 0.5094], ["Ga", 0.5001, 0.8335, 0.5097], ["Ga", 0.4999, 0.3335, 0.5088], ["Ga", 0.6677, 0.6668, 0.5092], ["Ga", 0.8343, 0.0004, 0.5097], ["Ga", 0.6668, 0.1668, 0.5093], ["Ga", 0.8338, 0.5004, 0.5097], ["Ga", 0.9998, 0.8333, 0.5097], ["Ga", 0.9991, 0.3333, 0.5095], ["N", 0.0, 0.5, 0.4962], ["N", 0.1667, 0.8333, 0.4962], ["N", 0.0, 0.0, 0.4962], ["N", 0.1667, 0.3333, 0.4962], ["N", 0.3333, 0.6667, 0.4962], ["N", 0.3333, 0.1667, 0.4962], ["N", 0.5, 0.5, 0.4962], ["N", 0.6667, 0.8333, 0.4962], ["N", 0.5, 0.0, 0.4962], ["N", 0.6667, 0.3333, 0.4962], ["N", 0.8333, 0.6667, 0.4962], ["N", 0.8333, 0.1667, 0.4962], ["Ga", 0.0, 0.5, 0.4571], ["Ga", 0.1667, 0.8333, 0.4571], ["Ga", 0.0, 0.0, 0.4571], ["Ga", 0.1667, 0.3333, 0.4571], ["Ga", 0.3333, 0.6667, 0.4571], ["Ga", 0.3333, 0.1667, 0.4571], ["Ga", 0.5, 0.5, 0.4571], ["Ga", 0.6667, 0.8333, 0.4571], ["Ga", 0.5, 0.0, 0.4571], ["Ga", 0.6667, 0.3333, 0.4571], ["Ga", 0.8333, 0.6667, 0.4571], ["Ga", 0.8333, 0.1667, 0.4571], ["N", 0.1667, 0.6667, 0.4443], ["N", 0.3333, 1.0, 0.4443], ["N", 0.1667, 0.1667, 0.4443], ["N", 0.3333, 0.5, 0.4443], ["N", 0.5, 0.8333, 0.4443], ["N", 0.5, 0.3333, 0.4443], ["N", 0.6667, 0.6667, 0.4443], ["N", 0.8333, 1.0, 0.4443], ["N", 0.6667, 0.1667, 0.4443], ["N", 0.8333, 0.5, 0.4443], ["N", 0.0, 0.8333, 0.4443], ["N", 1.0, 0.3333, 0.4443], ["Ga", 0.1667, 0.6667, 0.4052], ["Ga", 0.3333, 1.0, 0.4052], ["Ga", 0.1667, 0.1667, 0.4052], ["Ga", 0.3333, 0.5, 0.4052], ["Ga", 0.5, 0.8333, 0.4052], ["Ga", 0.5, 0.3333, 0.4052], ["Ga", 0.6667, 0.6667, 0.4052], ["Ga", 0.8333, 1.0, 0.4052], ["Ga", 0.6667, 0.1667, 0.4052], ["Ga", 0.8333, 0.5, 0.4052], ["Ga", 0.0, 0.8333, 0.4052], ["Ga", 1.0, 0.3333, 0.4052], ["N", 0.0, 0.5, 0.3924], ["N", 0.1667, 0.8333, 0.3924], ["N", 0.0, 0.0, 0.3924], ["N", 0.1667, 0.3333, 0.3924], ["N", 0.3333, 0.6667, 0.3924], ["N", 0.3333, 0.1667, 0.3924], ["N", 0.5, 0.5, 0.3924], ["N", 0.6667, 0.8333, 0.3924], ["N", 0.5, 0.0, 0.3924], ["N", 0.6667, 0.3333, 0.3924], ["N", 0.8333, 0.6667, 0.3924], ["N", 0.8333, 0.1667, 0.3924], ["Ga", 0.0, 0.5, 0.3533], ["Ga", 0.1667, 0.8333, 0.3533], ["Ga", 0.0, 0.0, 0.3533], ["Ga", 0.1667, 0.3333, 0.3533], ["Ga", 0.3333, 0.6667, 0.3533], ["Ga", 0.3333, 0.1667, 0.3533], ["Ga", 0.5, 0.5, 0.3533], ["Ga", 0.6667, 0.8333, 0.3533], ["Ga", 0.5, 0.0, 0.3533], ["Ga", 0.6667, 0.3333, 0.3533], ["Ga", 0.8333, 0.6667, 0.3533], ["Ga", 0.8333, 0.1667, 0.3533], ["N", 0.1667, 0.6667, 0.3405], ["N", 0.3333, 1.0, 0.3405], ["N", 0.1667, 0.1667, 0.3405], ["N", 0.3333, 0.5, 0.3405], ["N", 0.5, 0.8333, 0.3405], ["N", 0.5, 0.3333, 0.3405], ["N", 0.6667, 0.6667, 0.3405], ["N", 0.8333, 1.0, 0.3405], ["N", 0.6667, 0.1667, 0.3405], ["N", 0.8333, 0.5, 0.3405], ["N", 0.0, 0.8333, 0.3405], ["N", 1.0, 0.3333, 0.3405], ["H", 0.3333, 1.0, 0.3201], ["H", 0.1667, 0.1667, 0.3201], ["H", 0.3333, 0.5, 0.3201], ["H", 0.5, 0.8333, 0.3201], ["H", 0.6667, 0.6667, 0.3201], ["H", 0.6667, 0.1667, 0.3201], ["H", 0.8333, 0.5, 0.3201], ["H", 0.0, 0.8333, 0.3201], ["H", 1.0, 0.3333, 0.3201], ["Ga", 0.0015, 0.499, 0.0009], ["Ga", 0.1652, 0.8329, 0.002], ["Ga", 0.9997, 0.9971, 0.9992], ["Ga", 0.1659, 0.3317, 0.9978], ["Ga", 0.334, 0.67, 0.9973], ["Ga", 0.3324, 0.1647, 0.9998], ["Ga", 0.4995, 0.497, 0.9983], ["Ga", 0.6683, 0.8347, 0.998], ["Ga", 0.4997, 0.0016, 0.0012], ["Ga", 0.6674, 0.3303, 0.0005], ["Ga", 0.8324, 0.6644, 0.9989], ["Ga", 0.8343, 0.1637, 0.0013], ["N", 0.1694, 0.6677, 0.0129], ["N", 0.3321, 0.9994, 0.0135], ["N", 0.1655, 0.1654, 0.012], ["N", 0.3337, 0.5017, 0.0104], ["N", 0.501, 0.8329, 0.0116], ["N", 0.4995, 0.3314, 0.0126], ["N", 0.6653, 0.6661, 0.0112], ["N", 0.8336, 0.9967, 0.0128], ["N", 0.6683, 0.1654, 0.0133], ["N", 0.8342, 0.4997, 0.0127], ["N", 0.9972, 0.8304, 0.0127], ["N", 0.0013, 0.3315, 0.0127], ["Ga", 0.1678, 0.6668, 0.0519], ["Ga", 0.3333, 0.0005, 0.0524], ["Ga", 0.1663, 0.1667, 0.0513], ["Ga", 0.3333, 0.5004, 0.0507], ["Ga", 0.5001, 0.8326, 0.0513], ["Ga", 0.4998, 0.3332, 0.0517], ["Ga", 0.6664, 0.6667, 0.051], ["Ga", 0.8332, 0.999, 0.0518], ["Ga", 0.6671, 0.1669, 0.0523], ["Ga", 0.8336, 0.5004, 0.0518], ["Ga", 0.9989, 0.8329, 0.0519], ["Ga", 0.0008, 0.3331, 0.0518], ["N", 0.0, 0.5, 0.0647], ["N", 0.1667, 0.8333, 0.0647], ["N", 0.0, 0.0, 0.0647], ["N", 0.1667, 0.3333, 0.0647], ["N", 0.3333, 0.6667, 0.0647], ["N", 0.3333, 0.1667, 0.0647], ["N", 0.5, 0.5, 0.0647], ["N", 0.6667, 0.8333, 0.0647], ["N", 0.5, 0.0, 0.0647], ["N", 0.6667, 0.3333, 0.0647], ["N", 0.8333, 0.6667, 0.0647], ["N", 0.8333, 0.1667, 0.0647], ["Ga", 0.0, 0.5, 0.1039], ["Ga", 0.1667, 0.8333, 0.1039], ["Ga", 0.0, 0.0, 0.1039], ["Ga", 0.1667, 0.3333, 0.1039], ["Ga", 0.3333, 0.6667, 0.1039], ["Ga", 0.3333, 0.1667, 0.1039], ["Ga", 0.5, 0.5, 0.1039], ["Ga", 0.6667, 0.8333, 0.1039], ["Ga", 0.5, 0.0, 0.1039], ["Ga", 0.6667, 0.3333, 0.1039], ["Ga", 0.8333, 0.6667, 0.1039], ["Ga", 0.8333, 0.1667, 0.1039], ["N", 0.1667, 0.6667, 0.1167], ["N", 0.3333, 1.0, 0.1167], ["N", 0.1667, 0.1667, 0.1167], ["N", 0.3333, 0.5, 0.1167], ["N", 0.5, 0.8333, 0.1167], ["N", 0.5, 0.3333, 0.1167], ["N", 0.6667, 0.6667, 0.1167], ["N", 0.8333, 1.0, 0.1167], ["N", 0.6667, 0.1667, 0.1167], ["N", 0.8333, 0.5, 0.1167], ["N", 0.0, 0.8333, 0.1167], ["N", 1.0, 0.3333, 0.1167], ["Ga", 0.1667, 0.6667, 0.1558], ["Ga", 0.3333, 1.0, 0.1558], ["Ga", 0.1667, 0.1667, 0.1558], ["Ga", 0.3333, 0.5, 0.1558], ["Ga", 0.5, 0.8333, 0.1558], ["Ga", 0.5, 0.3333, 0.1558], ["Ga", 0.6667, 0.6667, 0.1558], ["Ga", 0.8333, 1.0, 0.1558], ["Ga", 0.6667, 0.1667, 0.1558], ["Ga", 0.8333, 0.5, 0.1558], ["Ga", 0.0, 0.8333, 0.1558], ["Ga", 1.0, 0.3333, 0.1558], ["N", 0.0, 0.5, 0.1686], ["N", 0.1667, 0.8333, 0.1686], ["N", 0.0, 0.0, 0.1686], ["N", 0.1667, 0.3333, 0.1686], ["N", 0.3333, 0.6667, 0.1686], ["N", 0.3333, 0.1667, 0.1686], ["N", 0.5, 0.5, 0.1686], ["N", 0.6667, 0.8333, 0.1686], ["N", 0.5, 0.0, 0.1686], ["N", 0.6667, 0.3333, 0.1686], ["N", 0.8333, 0.6667, 0.1686], ["N", 0.8333, 0.1667, 0.1686], ["Ga", 0.0, 0.5, 0.2077], ["Ga", 0.1667, 0.8333, 0.2077], ["Ga", 0.0, 0.0, 0.2077], ["Ga", 0.1667, 0.3333, 0.2077], ["Ga", 0.3333, 0.6667, 0.2077], ["Ga", 0.3333, 0.1667, 0.2077], ["Ga", 0.5, 0.5, 0.2077], ["Ga", 0.6667, 0.8333, 0.2077], ["Ga", 0.5, 0.0, 0.2077], ["Ga", 0.6667, 0.3333, 0.2077], ["Ga", 0.8333, 0.6667, 0.2077], ["Ga", 0.8333, 0.1667, 0.2077], ["N", 0.1667, 0.6667, 0.2205], ["N", 0.3333, 1.0, 0.2205], ["N", 0.1667, 0.1667, 0.2205], ["N", 0.3333, 0.5, 0.2205], ["N", 0.5, 0.8333, 0.2205], ["N", 0.5, 0.3333, 0.2205], ["N", 0.6667, 0.6667, 0.2205], ["N", 0.8333, 1.0, 0.2205], ["N", 0.6667, 0.1667, 0.2205], ["N", 0.8333, 0.5, 0.2205], ["N", 0.0, 0.8333, 0.2205], ["N", 1.0, 0.3333, 0.2205], ["H", 0.3333, 1.0, 0.2409], ["H", 0.1667, 0.1667, 0.2409], ["H", 0.3333, 0.5, 0.2409], ["H", 0.5, 0.8333, 0.2409], ["H", 0.6667, 0.6667, 0.2409], ["H", 0.6667, 0.1667, 0.2409], ["H", 0.8333, 0.5, 0.2409], ["H", 0.0, 0.8333, 0.2409], ["H", 1.0, 0.3333, 0.2409], ["Zn", 0.9143, 0.313, 0.8365], ["O", 0.0415, 0.6557, 0.9203], ["O", 0.1704, 0.3566, 0.5971], ["Zn", 0.6435, 0.976, 0.6098], ["O", 0.9404, 0.7299, 0.8548], ["O", 0.4955, 0.9307, 0.8542], ["O", 0.7699, 0.1887, 0.8607], ["Zn", 0.0249, 0.4662, 0.7282], ["Zn", 0.3368, 0.3145, 0.6568], ["Zn", 0.906, 0.1404, 0.7044], ["O", 0.9959, 0.0371, 0.6988], ["Zn", 0.4492, 0.3036, 0.7139], ["O", 0.0647, 0.4607, 0.8553], ["Zn", 0.6823, 0.3711, 0.6661], ["O", 0.5019, 0.5023, 0.5972], ["Zn", 0.473, 0.9906, 0.891], ["O", 0.3126, 0.2578, 0.9081], ["Zn", 0.458, 0.7515, 0.789], ["Zn", 0.1985, 0.5389, 0.7885], ["O", 0.3784, 0.8644, 0.6896], ["Zn", 0.0079, 0.3328, 0.9464], ["Ga", 0.3282, 0.9995, 0.9487], ["O", 0.1364, 0.1949, 0.7789], ["Zn", 0.8156, 0.3223, 0.6116], ["Zn", 0.1792, 0.7105, 0.678], ["Zn", 0.3548, 0.7497, 0.7243], ["O", 0.0464, 0.9093, 0.9069], ["Zn", 0.5932, 0.1339, 0.8458], ["O", 0.4328, 0.6126, 0.8527], ["O", 0.1821, 0.1277, 0.6472], ["O", 0.8357, 0.6607, 0.5998], ["O", 0.3186, 0.9146, 0.917], ["O", 0.6243, 0.0277, 0.917], ["Zn", 0.3684, 0.143, 0.8106], ["O", 0.8563, 0.0488, 0.7572], ["Zn", 0.9672, 0.2235, 0.7747], ["Zn", 0.3256, 0.3442, 0.6082], ["O", 0.8785, 0.465, 0.8186], ["Zn", 0.3654, 0.0282, 0.6772], ["O", 0.3352, 0.7079, 0.9596], ["Zn", 0.8941, 0.4776, 0.7793], ["Ga", 0.3249, 0.3297, 0.7755], ["Zn", 0.5178, 0.3376, 0.8895], ["O", 0.5039, 0.4717, 0.9612], ["O", 0.8715, 0.3109, 0.9197], ["O", 0.3357, 0.1712, 0.5981], ["O", 0.7271, 0.6072, 0.7006], ["Zn", 0.1791, 0.5115, 0.6198], ["Zn", 0.5693, 0.8058, 0.8476], ["O", 0.0358, 0.5059, 0.9648], ["Zn", 0.5016, 0.658, 0.6191], ["Zn", 0.0078, 0.5992, 0.848], ["Zn", 0.3158, 0.8355, 0.6191], ["O", 0.5776, 0.2208, 0.8126], ["Zn", 0.7476, 0.5572, 0.7372], ["O", 0.4983, 0.6994, 0.6937], ["O", 0.9423, 0.1778, 0.8159], ["O", 0.9284, 0.8649, 0.6507], ["Zn", 0.6909, 0.1879, 0.9433], ["O", 0.4558, 0.1492, 0.8733], ["Zn", 0.0391, 0.884, 0.8295], ["Zn", 0.8836, 0.7044, 0.6742], ["Zn", 0.8217, 0.9827, 0.8229], ["O", 0.8234, 0.6496, 0.9614], ["Zn", 0.8082, 0.1474, 0.895], ["Zn", 0.5147, 0.8726, 0.9443], ["Zn", 0.3166, 0.0123, 0.7471], ["O", 0.6138, 0.2866, 0.7014], ["Zn", 0.7388, 0.656, 0.8528], ["Ga", 0.1823, 0.019, 0.617], ["Ga", 0.5061, 0.1771, 0.6205], ["O", 0.6726, 0.8622, 0.9605], ["O", 0.4924, 0.0188, 0.9643], ["Zn", 0.9901, 0.9913, 0.7656], ["O", 0.3906, 0.1682, 0.772], ["O", 0.1636, 0.851, 0.6002], ["O", 0.6399, 0.834, 0.807], ["O", 0.3525, 0.6863, 0.6012], ["O", 0.1655, 0.3231, 0.9606], ["O", 0.0339, 0.4204, 0.7699], ["O", 0.7651, 0.8538, 0.857], ["Zn", 0.1426, 0.8071, 0.8936], ["O", 0.3619, 0.518, 0.7836], ["Zn", 0.3141, 0.8466, 0.8345], ["O", 0.017, 0.9945, 0.5995], ["O", 0.4996, 0.7748, 0.7508], ["O", 0.2944, 0.4706, 0.6458], ["O", 0.6491, 0.3293, 0.5974], ["O", 0.3276, 0.0959, 0.7099], ["O", 0.9157, 0.886, 0.8018], ["Zn", 0.9276, 0.922, 0.8788], ["O", 0.8794, 0.2848, 0.7191], ["O", 0.4937, 0.0118, 0.5986], ["O", 0.5066, 0.3233, 0.6425], ["Ga", 0.0032, 0.0482, 0.6613], ["O", 0.3182, 0.1466, 0.9627], ["O", 0.6171, 0.9288, 0.6484], ["O", 0.8301, 0.5427, 0.65], ["O", 0.0693, 0.783, 0.6973], ["O", 0.1633, 0.8359, 0.9638], ["O", 0.2935, 0.7048, 0.8094], ["O", 0.258, 0.8158, 0.7467], ["O", 0.416, 0.423, 0.6894], ["Zn", 0.7655, 0.123, 0.6522], ["O", 0.8083, 0.152, 0.5985], ["Ga", 0.5833, 0.2312, 0.7737], ["Zn", 0.328, 0.3191, 0.9448], ["O", 0.8402, 0.1574, 0.9639], ["Zn", 0.6611, 0.5091, 0.6212], ["Zn", 0.5066, 0.5977, 0.75], ["Zn", 0.1229, 0.117, 0.9102], ["Ga", 0.6863, 0.1923, 0.7185], ["Zn", 0.667, 0.9556, 0.746], ["O", 0.6801, 0.2247, 0.6423], ["Zn", 0.8736, 0.4805, 0.9137], ["Zn", 0.3001, 0.525, 0.6824], ["O", 0.6773, 0.3327, 0.9637], ["Zn", 0.9837, 0.6374, 0.6218], ["O", 0.0922, 0.0681, 0.855], ["O", 0.9461, 0.5859, 0.7438], ["O", 0.9393, 0.1723, 0.6638], ["Zn", 0.2726, 0.0936, 0.8625], ["O", 0.244, 0.9737, 0.8281], ["Zn", 0.1257, 0.9902, 0.7081], ["Zn", 0.9808, 0.8103, 0.9422], ["O", 0.9732, 0.9673, 0.9624], ["O", 0.9909, 0.4862, 0.6002], ["Zn", 0.687, 0.4242, 0.8241], ["Ga", 0.5499, 0.8775, 0.6817], ["O", 0.5998, 0.4541, 0.8581], ["O", 0.6039, 0.1102, 0.7515], ["O", 0.432, 0.3999, 0.745], ["O", 0.0931, 0.9261, 0.7468], ["Ga", 0.0803, 0.7604, 0.7347], ["O", 0.1928, 0.5762, 0.7066], ["O", 0.6194, 0.6367, 0.6455], ["Ga", 0.8435, 0.0052, 0.9468], ["O", 0.7064, 0.4098, 0.7659], ["Ga", 0.5807, 0.5962, 0.6809], ["O", 0.6736, 0.8247, 0.5984], ["Ga", 0.7329, 0.7384, 0.7927], ["Zn", 0.4653, 0.4835, 0.8326], ["Zn", 0.8414, 0.8306, 0.6156], ["O", 0.9186, 0.0668, 0.9124], ["Ga", 0.1586, 0.6723, 0.9483], ["O", 0.1992, 0.7369, 0.8646], ["Ga", 0.668, 0.4838, 0.9485], ["O", 0.6844, 0.4535, 0.9133], ["Zn", 0.1256, 0.1929, 0.8208], ["O", 0.7087, 0.6888, 0.758], ["O", 0.3342, 0.3009, 0.8168], ["Zn", 0.2543, 0.5861, 0.8545], ["O", 0.6752, 0.0207, 0.7059], ["O", 0.1615, 0.6709, 0.6411], ["O", 0.3507, 0.0152, 0.6398], ["O", 0.6631, 0.5881, 0.8152]]}, "definitions": "The barrier for holes is the channel's valence edge less the insulator's, and that for electrons is the insulator's conduction edge less the channel's. By our own rule, the glass's valence edge passes over one filled level for every 20 anions, which in oxides usually puts it 0.2 to 0.7 eV under the highest, and with nitrogen can put it further. Its conduction edge passes over up to as many empty levels that are spread over fewer than ten atoms.", "run_times": ["r²SCAN and HSE06 on the channel's crystal (4 atoms): 11 s on 16 vCPUs (Intel Xeon).", "melt, quench and vibrations of the glass with PET-MAD, 6 runs (147 atoms): 1,848 to 3,832 s each on 4 vCPUs (AMD EPYC, Intel Xeon).", "r²SCAN relaxation of the glass in the DFT code, 6 runs (147 atoms): 253 to 1,046 s each on 16 vCPUs (Intel Xeon).", "levels of the glass in the DFT code, once with HSE06 and twice with dielectric-dependent PBE0, 6 runs (147 atoms): 1,104 to 1,417 s each on 16 vCPUs (Intel Xeon).", "melt and quench of the insulator on the channel with PET-MAD, 10 runs (324 atoms): 1,195 to 1,860 s each on 16 vCPUs (AMD EPYC, Intel Xeon).", "r²SCAN relaxation of the stack in the DFT code, 10 runs (414 atoms): 522 to 1,761 s each on 16 vCPUs (Intel Xeon)."]}